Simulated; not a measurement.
{"formula": "SrFeAuP", "space_group": "P4/nmm", "property": "magnetocrystalline anisotropy and orbital moments", "method": {"name": "r²SCAN with spin–orbit coupling, in the projected form, by second variation, summed by tetrahedra", "program": "dft", "known_error": "On 20 ferromagnetic metals in our tests, given their measured structures and orders, it had the measured easy direction for 16 and the anisotropy constant within a factor of two for 10, but another order can reverse its sign. r²SCAN has no unique form for spins that can tilt. On 60 random magnets with small cells, in the DFT code but with smearing, older PAW data and coarser k-meshes, the spin–orbit part in its multicollinear form, which we trust less, differed from the projected form's by a median of 21%, and had the other sign for 6. In the projected form, second variation came within 10% of self-consistent runs for 56 of the 58 of those that had both."}, "notes": ["In the calculated order, spins are opposed in half of the Fe–Fe pairs at 2.75 Å and in all at 3.88 Å. The real crystal's pattern can be another.", "With so heavy an element, second variation can be a third off a self-consistent result.", "The anisotropy is for 0 K, and includes the dipolar energy. We haven't tested the orbital moments against measurements.", "The remaining notes are on the crystal's structure and ground state.", "r²SCAN puts the magnetic metals Cr, Fe and Co too low in energy beside many of their compounds, so one that has been made can seem unstable, most of all where that element is among its competing phases.", "In square sheets of Fe in tetrahedra, r²SCAN gives moments that are too large, and often a gap. Real crystals with such sheets are mostly metals, with smaller moments or, as in FeSe and LiFeAs, no magnetic order.", "r²SCAN can give a metal moments that are too large, or that the real one lacks, and can choose the wrong order."], "caution": "The crystal's structure or ground state is in some doubt; see the notes after the results.", "values": {"anisotropy_constant_MJ_per_m3": 0.24, "anisotropy_energy_meV_per_magnetic_atom": 0.12, "easy_axis": "[1 −1 0]", "hard_axis": "[110]", "direction_is_clear_of_the_k_point_error": true, "orbital_moments_μB": {"spins along [1 −1 0]": {"Fe": 0.06}, "spins along c": {"Fe": 0.051}}}, "structure": {"origin_choice": 2, "cell": {"a": 3.883, "c": 10.886}, "sites": [["Sr", "2c", 0.25, 0.25, 0.2604], ["Fe", "2a", 0.75, 0.25, 0], ["Au", "2b", 0.75, 0.25, 0.5], ["P", "2c", 0.25, 0.25, 0.8837]], "relaxed_in": "r²SCAN", "starting_structure": "a calculated one from the Alexandria database"}, "ground_state": {"method": "r²SCAN", "program": "dft", "energy_above_hull_meV_per_atom": 57, "magnetic_order": "antiferromagnetic"}, "notes_on_the_results": {"notes": ["Spin–orbit coupling is added to the collinear state by second variation. In r²SCAN the spin moments within atomic spheres are Fe ±2.52 μB.", "The easiest direction is [1 −1 0]. Spins along c cost 0.121 meV per magnetic atom more, and along [110], the hardest, 0.138. The barrier between the first two is K = 0.237 MJ/m³, to within about 0.011 from the k-points and how they are summed. The order has less symmetry than the crystal, and these directions are for one of its domains.", "In meV per magnetic atom, the energy along c less that along [1 −1 0] is made of +0.099 from spin–orbit coupling in second variation with smearing, −0.011 from removing the smearing and +0.033 from the dipolar fields between the atoms (without a sample's shape). Half the change in each element's spin–orbit energy is Sr +0.007, Fe +0.082, Au +0.004, P +0.013. That splits what two elements cause together equally between them, and would add up to the first part if second order were exact.", "Orbital moments are means over a site's atoms, projected on orthogonalised (Löwdin) atomic orbitals, in second variation, and positive where parallel to the atom's spin.", "The dipolar part is summed over the spin density of the run without spin–orbit coupling. It leaves out each atom's field on itself, taking an atom to be all the points that lie nearest to it. With touching spheres as the atoms, it would be +0.032 meV per magnetic atom, in place of +0.033.", "In its projected form, r²SCAN sees the spin density only along the direction that is being tested, so a tilt of the spins away from that direction has no exchange field.", "The finest k-mesh has 1,024 points. The directions' energies are summed on it by tetrahedra, which have no smearing but converge more slowly with the k-mesh. The density, the spin and orbital moments and the elements' shares have a Gaussian smearing of 0.1 eV. The PAW data and the cutoff, of 561 eV, are the defaults of the DFT code.", "The remaining notes are on the crystal's structure and ground state.", "In its magnetic order, a distortion strains the crystal by up to 0.8%, which is averaged out in the structure that is given."]}, "run_times": {"this_property": ["r²SCAN single point (16 atoms, 128 k-points, spin-polarised): 21 s on 8 vCPUs (Intel Xeon).", "NumPy and SciPy, dipolar sum over the spin density: 6 s on 8 vCPUs (Intel Xeon).", "r²SCAN single point with force-theorem magnetic anisotropy, continued from the converged state, 2 runs (16 atoms, 128 k-points, spin-polarised): 90 s and 5.6 min (1,024-point k-mesh for the non-self-consistent bands) on 8 vCPUs (Intel Xeon).", "Together these used 60 vCPU-minutes."]}}